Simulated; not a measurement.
{"series": "H beside W on the Ga site of amorphous InGa₃Zn₂O₈ in a stack of amorphous Al₂O₃ on amorphous InGa₃Zn₂O₈, by its depth at interface 1, amorphous InGa₃Zn₂O₈ under amorphous Al₂O₃", "what_changes": "its depth, and with it the local bonds and strain, which differ from site to site", "about": "These values are gathered from the members' own records, and the series may have further members that aren't given here. A pair of members is compared in the methods that have both. The methods disagree on it if two put it in opposite orders, each by more than any stated margin, and it's otherwise too close to tell if one is within that margin. Signs are counted likewise. A percentage is null where the mean size is within the margin. Agreement between methods doesn't show that they're right.", "quantities": [{"quantity": "the binding energy against the free atoms or radicals, in eV, with the Fermi level at mid-gap in amorphous InGa₃Zn₂O₈", "methods_and_checks": ["Plane-wave PAW DFT, with waves that fade out about a cutoff of 510 eV and end at 561, the one k-point (¼, ¼, ¼) and 0.01 eV of Gaussian smearing. The meta-GGA r²SCAN and the screened hybrid HSE06 each relaxed all the atoms, at a fixed lattice. The learned potential PET-MAD proposed the forms. Each defect is in its lowest held charge, and a group such as OH is whole unless a note says otherwise. A layer's band edges are calculated apart, in the same functional on a k-mesh, and lined up by the potential at its inner atoms. They are the bulk material's, and lack a thin layer's confinement, though a monolayer's are those of the lone sheet. A crystal's have r²SCAN's shift from spin–orbit coupling, which nothing else has, and a glass's lie in the tails of its bands. Against 10 measured activation energies of H₂'s reaction with dangling bonds and of the H's loss, with zero-point terms, HSE06 was 0.35 eV off on average (16% of their size). That missed our marks, but beat predicting no change between like cases. The others' mean misses were: HISS 0.36 eV (17%), r²SCAN 0.39 eV (18%). At the Si and Ge of a channel, its barriers counted from H₂ in the gas were on average 0.33 eV too low (21%), and its energies to free an H atom 0.48 eV too high (18%). Some of the measured barriers count from H₂ dissolved in the oxide, which could move that first error by 0.1 eV (6%) either way. Those are all in Si, SiGe, SiC or SiO₂, and no other material's, passivant's or step's energy was checked. r²SCAN's anharmonic X–H stretches were on average 2.6% from 12 measured ones, some of them on free surfaces. That failed our check, as it did no better between like cases than predicting no change. Against 10 measured levels of dangling bonds at Si and SiC under SiO₂, HSE06 was 0.58 eV off on average (28% of the gap). That failed our check, as it did no better between like cases than predicting no change. On Si its +1/0 levels were on average 0.31 eV too low (28%), and its 0/−1 levels 0.13 eV too high (12%). On SiC those of a C adatom over a second-layer C, which may not be the measured centre, were 2.01 eV too high (62%). Against 46 measured levels of main-group defects in bulk crystals, placed in the middle of such stacks' channels, HSE06 gave a value for 43, and was 0.13 eV off on average (7% of the gap). That missed our marks, but beat predicting no change between like cases. Against 24 measured levels of transition metals placed likewise, HSE06 was 0.18 eV off on average (13% of the gap). That passed our check. Against 9 measured levels in insulators, which are less surely assigned, HSE06 gave a value for 7, and was 0.54 eV off on average (8% of the insulator's calculated gap), mostly too low. That missed our marks, but beat predicting no change between like cases. Against 36 measured valence offsets at insulators, HSE06 was 0.73 eV off on average (36% of their size), mostly too low. That missed our marks, but beat predicting no change between like cases. HSE06's isotropic hyperfine couplings were a median of 22% from 9 measured ones. That missed our marks, but beat predicting no change between like cases."], "members": [{"member": "at a depth of 0.6 Å (Ga14, which was bonded to four O)", "note": "At mid-gap HSE06 has the charge +3 when bare, and +4 with the passivant. In HSE06's charge +4 and +3 the passivant isn't bonded to W271, as it is in the rest. A level between the two sorts moves the passivant, which may have a barrier. This site's other passivants may count from the higher form, so their energies needn't compare with these. Bare: In HSE06 these atoms have left their sites in the clean stack, by up to 2.2 Å: in charge +3, Zn59, O117 and O264; in charge +2, Zn59 and O264; in charge +1, Zn43. The energies and levels of such a charge include that rearrangement. Bare: In charge +2 the atoms ended in different forms in HSE06 and r²SCAN, so part of their difference is one of structure. Bare: In HSE06's charge +3 the stack has rebonded well beyond the defect, and an atom over 5 Å away has moved by over 1 Å. Its energy and levels include that rearrangement. With the passivant: In HSE06 these atoms have left their sites in the clean stack, by up to 2.1 Å: in charge +4, Zn59 and O264. The energies and levels of such a charge include that rearrangement. With the passivant: In HSE06's charge +4 the stack has rebonded well beyond the defect, and an atom over 5 Å away has moved by over 1 Å. Its energy and levels include that rearrangement."}, {"member": "at a depth of 2.2 Å (Ga3, which was bonded to four O)", "note": "At mid-gap HSE06 has the charge +3 when bare, and +4 with the passivant. In HSE06's charge +4 and +3 the passivant isn't bonded to W271, as it is in the rest. A level between the two sorts moves the passivant, which may have a barrier. Bare: In HSE06 these atoms have left their sites in the clean stack, by up to 3.7 Å: in charge +3, Ga12 and Zn47. The energies and levels of such a charge include that rearrangement. Bare: In HSE06's charge +3 the stack has rebonded well beyond the defect, and an atom over 5 Å away has moved by over 1 Å. Its energy and levels include that rearrangement. Bare: In HSE06 the far atoms' potential fits the model of charge +3 poorly, so its correction is less sure. With the passivant: In HSE06 these atoms have left their sites in the clean stack, by up to 3.7 Å: in charge +4, Ga12 and Zn47; in charge +3 and +2, Ga12. The energies and levels of such a charge include that rearrangement. With the passivant: In HSE06's charge +4 the stack has rebonded well beyond the defect, and an atom over 5 Å away has moved by over 1 Å. Its energy and levels include that rearrangement. With the passivant: In HSE06 the far atoms' potential fits the model of charge +4 poorly, so its correction is less sure.", "HSE06": 3.33, "HISS": 3.49, "r²SCAN": 3.0}, {"member": "at a depth of 6.4 Å (Ga29, which was bonded to four O)", "note": "At mid-gap HSE06 has the charge +3 when bare, and +4 with the passivant. This site's other passivants may count from the higher form, so their energies needn't compare with these. Bare: In HSE06's charge +3 and +2 the stack has rebonded well beyond the defect, and an atom over 5 Å away has moved by over 1 Å. Its energy and levels include that rearrangement. Bare: In HSE06 the far atoms' potential fits the model of charge +3 poorly, so its correction is less sure. With the passivant: In HSE06's charge +4 and +3 the stack has rebonded well beyond the defect, and an atom over 5 Å away has moved by over 1 Å. Its energy and levels include that rearrangement. With the passivant: In HSE06 the far atoms' potential fits the model of charge +4 and +3 poorly, so its correction is less sure.", "HSE06": 4.47, "HISS": 4.55, "r²SCAN": 4.15}]}, {"quantity": "the energy that passivation takes up, in eV, with atoms exchanged with their elements and the Fermi level at mid-gap in amorphous InGa₃Zn₂O₈", "methods_and_checks": ["Plane-wave PAW DFT, with waves that fade out about a cutoff of 510 eV and end at 561, the one k-point (¼, ¼, ¼) and 0.01 eV of Gaussian smearing. The meta-GGA r²SCAN and the screened hybrid HSE06 each relaxed all the atoms, at a fixed lattice. The learned potential PET-MAD proposed the forms. Each defect is in its lowest held charge, and a group such as OH is whole unless a note says otherwise. A layer's band edges are calculated apart, in the same functional on a k-mesh, and lined up by the potential at its inner atoms. They are the bulk material's, and lack a thin layer's confinement, though a monolayer's are those of the lone sheet. A crystal's have r²SCAN's shift from spin–orbit coupling, which nothing else has, and a glass's lie in the tails of its bands. Against 10 measured activation energies of H₂'s reaction with dangling bonds and of the H's loss, with zero-point terms, HSE06 was 0.35 eV off on average (16% of their size). That missed our marks, but beat predicting no change between like cases. The others' mean misses were: HISS 0.36 eV (17%), r²SCAN 0.39 eV (18%). At the Si and Ge of a channel, its barriers counted from H₂ in the gas were on average 0.33 eV too low (21%), and its energies to free an H atom 0.48 eV too high (18%). Some of the measured barriers count from H₂ dissolved in the oxide, which could move that first error by 0.1 eV (6%) either way. Those are all in Si, SiGe, SiC or SiO₂, and no other material's, passivant's or step's energy was checked. r²SCAN's anharmonic X–H stretches were on average 2.6% from 12 measured ones, some of them on free surfaces. That failed our check, as it did no better between like cases than predicting no change. Against 10 measured levels of dangling bonds at Si and SiC under SiO₂, HSE06 was 0.58 eV off on average (28% of the gap). That failed our check, as it did no better between like cases than predicting no change. On Si its +1/0 levels were on average 0.31 eV too low (28%), and its 0/−1 levels 0.13 eV too high (12%). On SiC those of a C adatom over a second-layer C, which may not be the measured centre, were 2.01 eV too high (62%). Against 46 measured levels of main-group defects in bulk crystals, placed in the middle of such stacks' channels, HSE06 gave a value for 43, and was 0.13 eV off on average (7% of the gap). That missed our marks, but beat predicting no change between like cases. Against 24 measured levels of transition metals placed likewise, HSE06 was 0.18 eV off on average (13% of the gap). That passed our check. Against 9 measured levels in insulators, which are less surely assigned, HSE06 gave a value for 7, and was 0.54 eV off on average (8% of the insulator's calculated gap), mostly too low. That missed our marks, but beat predicting no change between like cases. Against 36 measured valence offsets at insulators, HSE06 was 0.73 eV off on average (36% of their size), mostly too low. That missed our marks, but beat predicting no change between like cases. HSE06's isotropic hyperfine couplings were a median of 22% from 9 measured ones. That missed our marks, but beat predicting no change between like cases."], "members": [{"member": "at a depth of 0.6 Å (Ga14, which was bonded to four O)", "note": "At mid-gap HSE06 has the charge +3 when bare, and +4 with the passivant. In HSE06's charge +4 and +3 the passivant isn't bonded to W271, as it is in the rest. A level between the two sorts moves the passivant, which may have a barrier. This site's other passivants may count from the higher form, so their energies needn't compare with these. Bare: In HSE06 these atoms have left their sites in the clean stack, by up to 2.2 Å: in charge +3, Zn59, O117 and O264; in charge +2, Zn59 and O264; in charge +1, Zn43. The energies and levels of such a charge include that rearrangement. Bare: In charge +2 the atoms ended in different forms in HSE06 and r²SCAN, so part of their difference is one of structure. Bare: In HSE06's charge +3 the stack has rebonded well beyond the defect, and an atom over 5 Å away has moved by over 1 Å. Its energy and levels include that rearrangement. With the passivant: In HSE06 these atoms have left their sites in the clean stack, by up to 2.1 Å: in charge +4, Zn59 and O264. The energies and levels of such a charge include that rearrangement. With the passivant: In HSE06's charge +4 the stack has rebonded well beyond the defect, and an atom over 5 Å away has moved by over 1 Å. Its energy and levels include that rearrangement."}, {"member": "at a depth of 2.2 Å (Ga3, which was bonded to four O)", "note": "At mid-gap HSE06 has the charge +3 when bare, and +4 with the passivant. In HSE06's charge +4 and +3 the passivant isn't bonded to W271, as it is in the rest. A level between the two sorts moves the passivant, which may have a barrier. Bare: In HSE06 these atoms have left their sites in the clean stack, by up to 3.7 Å: in charge +3, Ga12 and Zn47. The energies and levels of such a charge include that rearrangement. Bare: In HSE06's charge +3 the stack has rebonded well beyond the defect, and an atom over 5 Å away has moved by over 1 Å. Its energy and levels include that rearrangement. Bare: In HSE06 the far atoms' potential fits the model of charge +3 poorly, so its correction is less sure. With the passivant: In HSE06 these atoms have left their sites in the clean stack, by up to 3.7 Å: in charge +4, Ga12 and Zn47; in charge +3 and +2, Ga12. The energies and levels of such a charge include that rearrangement. With the passivant: In HSE06's charge +4 the stack has rebonded well beyond the defect, and an atom over 5 Å away has moved by over 1 Å. Its energy and levels include that rearrangement. With the passivant: In HSE06 the far atoms' potential fits the model of charge +4 poorly, so its correction is less sure.", "HSE06": -1.06, "HISS": -1.23, "r²SCAN": -0.67}, {"member": "at a depth of 6.4 Å (Ga29, which was bonded to four O)", "note": "At mid-gap HSE06 has the charge +3 when bare, and +4 with the passivant. This site's other passivants may count from the higher form, so their energies needn't compare with these. Bare: In HSE06's charge +3 and +2 the stack has rebonded well beyond the defect, and an atom over 5 Å away has moved by over 1 Å. Its energy and levels include that rearrangement. Bare: In HSE06 the far atoms' potential fits the model of charge +3 poorly, so its correction is less sure. With the passivant: In HSE06's charge +4 and +3 the stack has rebonded well beyond the defect, and an atom over 5 Å away has moved by over 1 Å. Its energy and levels include that rearrangement. With the passivant: In HSE06 the far atoms' potential fits the model of charge +4 and +3 poorly, so its correction is less sure."}]}, {"quantity": "the level +4/+3 with the passivant, in eV over the valence edge of amorphous InGa₃Zn₂O₈", "methods_and_checks": ["Plane-wave PAW DFT, with waves that fade out about a cutoff of 510 eV and end at 561, the one k-point (¼, ¼, ¼) and 0.01 eV of Gaussian smearing. The meta-GGA r²SCAN and the screened hybrid HSE06 each relaxed all the atoms, at a fixed lattice. The learned potential PET-MAD proposed the forms. Each defect is in its lowest held charge, and a group such as OH is whole unless a note says otherwise. A layer's band edges are calculated apart, in the same functional on a k-mesh, and lined up by the potential at its inner atoms. They are the bulk material's, and lack a thin layer's confinement, though a monolayer's are those of the lone sheet. A crystal's have r²SCAN's shift from spin–orbit coupling, which nothing else has, and a glass's lie in the tails of its bands. Against 10 measured activation energies of H₂'s reaction with dangling bonds and of the H's loss, with zero-point terms, HSE06 was 0.35 eV off on average (16% of their size). That missed our marks, but beat predicting no change between like cases. The others' mean misses were: HISS 0.36 eV (17%), r²SCAN 0.39 eV (18%). At the Si and Ge of a channel, its barriers counted from H₂ in the gas were on average 0.33 eV too low (21%), and its energies to free an H atom 0.48 eV too high (18%). Some of the measured barriers count from H₂ dissolved in the oxide, which could move that first error by 0.1 eV (6%) either way. Those are all in Si, SiGe, SiC or SiO₂, and no other material's, passivant's or step's energy was checked. r²SCAN's anharmonic X–H stretches were on average 2.6% from 12 measured ones, some of them on free surfaces. That failed our check, as it did no better between like cases than predicting no change. Against 10 measured levels of dangling bonds at Si and SiC under SiO₂, HSE06 was 0.58 eV off on average (28% of the gap). That failed our check, as it did no better between like cases than predicting no change. On Si its +1/0 levels were on average 0.31 eV too low (28%), and its 0/−1 levels 0.13 eV too high (12%). On SiC those of a C adatom over a second-layer C, which may not be the measured centre, were 2.01 eV too high (62%). Against 46 measured levels of main-group defects in bulk crystals, placed in the middle of such stacks' channels, HSE06 gave a value for 43, and was 0.13 eV off on average (7% of the gap). That missed our marks, but beat predicting no change between like cases. Against 24 measured levels of transition metals placed likewise, HSE06 was 0.18 eV off on average (13% of the gap). That passed our check. Against 9 measured levels in insulators, which are less surely assigned, HSE06 gave a value for 7, and was 0.54 eV off on average (8% of the insulator's calculated gap), mostly too low. That missed our marks, but beat predicting no change between like cases. Against 36 measured valence offsets at insulators, HSE06 was 0.73 eV off on average (36% of their size), mostly too low. That missed our marks, but beat predicting no change between like cases. HSE06's isotropic hyperfine couplings were a median of 22% from 9 measured ones. That missed our marks, but beat predicting no change between like cases."], "members": [{"member": "at a depth of 0.6 Å (Ga14, which was bonded to four O)", "note": "In HSE06 these two charges are never the lowest together. In HSE06's charge +4 and +3 the passivant isn't bonded to W271, as it is in the rest. A level between the two sorts moves the passivant, which may have a barrier. This site's other passivants may count from the higher form, so their energies needn't compare with these. Bare: In HSE06 these atoms have left their sites in the clean stack, by up to 2.2 Å: in charge +3, Zn59, O117 and O264; in charge +2, Zn59 and O264; in charge +1, Zn43. The energies and levels of such a charge include that rearrangement. Bare: In charge +2 the atoms ended in different forms in HSE06 and r²SCAN, so part of their difference is one of structure. Bare: In HSE06's charge +3 the stack has rebonded well beyond the defect, and an atom over 5 Å away has moved by over 1 Å. Its energy and levels include that rearrangement. With the passivant: In HSE06 these atoms have left their sites in the clean stack, by up to 2.1 Å: in charge +4, Zn59 and O264. The energies and levels of such a charge include that rearrangement. With the passivant: In HSE06's charge +4 the stack has rebonded well beyond the defect, and an atom over 5 Å away has moved by over 1 Å. Its energy and levels include that rearrangement."}, {"member": "at a depth of 2.2 Å (Ga3, which was bonded to four O)", "note": "In HSE06 these two charges are never the lowest together. In HSE06's charge +4 and +3 the passivant isn't bonded to W271, as it is in the rest. A level between the two sorts moves the passivant, which may have a barrier. Bare: In HSE06 these atoms have left their sites in the clean stack, by up to 3.7 Å: in charge +3, Ga12 and Zn47. The energies and levels of such a charge include that rearrangement. Bare: In HSE06's charge +3 the stack has rebonded well beyond the defect, and an atom over 5 Å away has moved by over 1 Å. Its energy and levels include that rearrangement. Bare: In HSE06 the far atoms' potential fits the model of charge +3 poorly, so its correction is less sure. With the passivant: In HSE06 these atoms have left their sites in the clean stack, by up to 3.7 Å: in charge +4, Ga12 and Zn47; in charge +3 and +2, Ga12. The energies and levels of such a charge include that rearrangement. With the passivant: In HSE06's charge +4 the stack has rebonded well beyond the defect, and an atom over 5 Å away has moved by over 1 Å. Its energy and levels include that rearrangement. With the passivant: In HSE06 the far atoms' potential fits the model of charge +4 poorly, so its correction is less sure.", "HSE06": 3.48, "HISS": 4.18, "TASK": 2.08, "r²SCAN": 2.48}, {"member": "at a depth of 6.4 Å (Ga29, which was bonded to four O)", "note": "This site's other passivants may count from the higher form, so their energies needn't compare with these. Bare: In HSE06's charge +3 and +2 the stack has rebonded well beyond the defect, and an atom over 5 Å away has moved by over 1 Å. Its energy and levels include that rearrangement. Bare: In HSE06 the far atoms' potential fits the model of charge +3 poorly, so its correction is less sure. With the passivant: In HSE06's charge +4 and +3 the stack has rebonded well beyond the defect, and an atom over 5 Å away has moved by over 1 Å. Its energy and levels include that rearrangement. With the passivant: In HSE06 the far atoms' potential fits the model of charge +4 and +3 poorly, so its correction is less sure.", "HSE06": 2.45, "HISS": 2.71, "TASK": 1.84, "r²SCAN": 1.71}]}, {"quantity": "the level +3/+2 with the passivant, in eV over the valence edge of amorphous InGa₃Zn₂O₈", "methods_and_checks": ["Plane-wave PAW DFT, with waves that fade out about a cutoff of 510 eV and end at 561, the one k-point (¼, ¼, ¼) and 0.01 eV of Gaussian smearing. The meta-GGA r²SCAN and the screened hybrid HSE06 each relaxed all the atoms, at a fixed lattice. The learned potential PET-MAD proposed the forms. Each defect is in its lowest held charge, and a group such as OH is whole unless a note says otherwise. A layer's band edges are calculated apart, in the same functional on a k-mesh, and lined up by the potential at its inner atoms. They are the bulk material's, and lack a thin layer's confinement, though a monolayer's are those of the lone sheet. A crystal's have r²SCAN's shift from spin–orbit coupling, which nothing else has, and a glass's lie in the tails of its bands. Against 10 measured activation energies of H₂'s reaction with dangling bonds and of the H's loss, with zero-point terms, HSE06 was 0.35 eV off on average (16% of their size). That missed our marks, but beat predicting no change between like cases. The others' mean misses were: HISS 0.36 eV (17%), r²SCAN 0.39 eV (18%). At the Si and Ge of a channel, its barriers counted from H₂ in the gas were on average 0.33 eV too low (21%), and its energies to free an H atom 0.48 eV too high (18%). Some of the measured barriers count from H₂ dissolved in the oxide, which could move that first error by 0.1 eV (6%) either way. Those are all in Si, SiGe, SiC or SiO₂, and no other material's, passivant's or step's energy was checked. r²SCAN's anharmonic X–H stretches were on average 2.6% from 12 measured ones, some of them on free surfaces. That failed our check, as it did no better between like cases than predicting no change. Against 10 measured levels of dangling bonds at Si and SiC under SiO₂, HSE06 was 0.58 eV off on average (28% of the gap). That failed our check, as it did no better between like cases than predicting no change. On Si its +1/0 levels were on average 0.31 eV too low (28%), and its 0/−1 levels 0.13 eV too high (12%). On SiC those of a C adatom over a second-layer C, which may not be the measured centre, were 2.01 eV too high (62%). Against 46 measured levels of main-group defects in bulk crystals, placed in the middle of such stacks' channels, HSE06 gave a value for 43, and was 0.13 eV off on average (7% of the gap). That missed our marks, but beat predicting no change between like cases. Against 24 measured levels of transition metals placed likewise, HSE06 was 0.18 eV off on average (13% of the gap). That passed our check. Against 9 measured levels in insulators, which are less surely assigned, HSE06 gave a value for 7, and was 0.54 eV off on average (8% of the insulator's calculated gap), mostly too low. That missed our marks, but beat predicting no change between like cases. Against 36 measured valence offsets at insulators, HSE06 was 0.73 eV off on average (36% of their size), mostly too low. That missed our marks, but beat predicting no change between like cases. HSE06's isotropic hyperfine couplings were a median of 22% from 9 measured ones. That missed our marks, but beat predicting no change between like cases."], "members": [{"member": "at a depth of 0.6 Å (Ga14, which was bonded to four O)", "note": "In HSE06 these two charges are never the lowest together. In HSE06's charge +4 and +3 the passivant isn't bonded to W271, as it is in the rest. A level between the two sorts moves the passivant, which may have a barrier. This site's other passivants may count from the higher form, so their energies needn't compare with these. Bare: In HSE06 these atoms have left their sites in the clean stack, by up to 2.2 Å: in charge +3, Zn59, O117 and O264; in charge +2, Zn59 and O264; in charge +1, Zn43. The energies and levels of such a charge include that rearrangement. Bare: In charge +2 the atoms ended in different forms in HSE06 and r²SCAN, so part of their difference is one of structure. Bare: In HSE06's charge +3 the stack has rebonded well beyond the defect, and an atom over 5 Å away has moved by over 1 Å. Its energy and levels include that rearrangement. With the passivant: In HSE06 these atoms have left their sites in the clean stack, by up to 2.1 Å: in charge +4, Zn59 and O264. The energies and levels of such a charge include that rearrangement. With the passivant: In HSE06's charge +4 the stack has rebonded well beyond the defect, and an atom over 5 Å away has moved by over 1 Å. Its energy and levels include that rearrangement.", "HSE06": 2.4, "HISS": 3.17, "TASK": 1.12, "r²SCAN": 1.28}, {"member": "at a depth of 2.2 Å (Ga3, which was bonded to four O)", "note": "In HSE06 these two charges are never the lowest together. In HSE06's charge +4 and +3 the passivant isn't bonded to W271, as it is in the rest. A level between the two sorts moves the passivant, which may have a barrier. Bare: In HSE06 these atoms have left their sites in the clean stack, by up to 3.7 Å: in charge +3, Ga12 and Zn47. The energies and levels of such a charge include that rearrangement. Bare: In HSE06's charge +3 the stack has rebonded well beyond the defect, and an atom over 5 Å away has moved by over 1 Å. Its energy and levels include that rearrangement. Bare: In HSE06 the far atoms' potential fits the model of charge +3 poorly, so its correction is less sure. With the passivant: In HSE06 these atoms have left their sites in the clean stack, by up to 3.7 Å: in charge +4, Ga12 and Zn47; in charge +3 and +2, Ga12. The energies and levels of such a charge include that rearrangement. With the passivant: In HSE06's charge +4 the stack has rebonded well beyond the defect, and an atom over 5 Å away has moved by over 1 Å. Its energy and levels include that rearrangement. With the passivant: In HSE06 the far atoms' potential fits the model of charge +4 poorly, so its correction is less sure.", "HSE06": 2.89, "HISS": 3.6, "TASK": 1.84, "r²SCAN": 1.85}], "agreement": {"margin": 0.05, "HISS against HSE06": {"on_each_member's_sign": {"agree": 2, "disagree": 0}, "on_each_pair's_order": {"agree": 1, "disagree": 0}, "mean_difference": 0.74, "mean_absolute_difference_as_percent_of_the_mean_size": 28.0, "mean_absolute_difference_in_changes_between_members_as_percent_of_their_mean_size": 12.2}, "TASK against HSE06": {"on_each_member's_sign": {"agree": 2, "disagree": 0}, "on_each_pair's_order": {"agree": 1, "disagree": 0}, "mean_difference": -1.17, "mean_absolute_difference_as_percent_of_the_mean_size": 44.0, "mean_absolute_difference_in_changes_between_members_as_percent_of_their_mean_size": 46.9}, "r²SCAN against HSE06": {"on_each_member's_sign": {"agree": 2, "disagree": 0}, "on_each_pair's_order": {"agree": 1, "disagree": 0}, "mean_difference": -1.08, "mean_absolute_difference_as_percent_of_the_mean_size": 40.8, "mean_absolute_difference_in_changes_between_members_as_percent_of_their_mean_size": 16.3}}}]}